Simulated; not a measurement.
{"formula": "Na4Ge2Se5", "space_group": "P-1", "property": "surface energy and band edges", "of": {"face": "(1 0 0)", "terminations": ["Na, with Se at 0.38 Å and Na at 0.57 Å beneath it as cut", "Se, with Na at 0.19 Å beneath it as cut"]}, "method": {"name": "r²SCAN+rVV10 on a slab", "program": "dft"}, "notes": ["The cut breaks 15.9 Na–Se (2.96 to 3.11 Å) bonds per nm², for the two new faces together.", "The slab's two sides differ, so its energy and stress are their means, and any pair of numbers is in the order of the terminations.", "The slab is bare and stoichiometric. A learned potential (PET-OMat) chose its cut.", "The remaining notes are on the crystal's structure and ground state.", "The gap in r²SCAN+rVV10 is typically 20 to 30% too narrow, by our tests."], "caution": "Some of these results are doubtful; see the notes after them.", "structure": {"cell": {"a": 7.017, "b": 8.034, "c": 10.609, "alpha": 73.48, "beta": 70.9, "gamma": 81.74}, "sites": [["Na", "1a", 0, 0, 0], ["Na", "1h", 0.5, 0.5, 0.5], ["Na", "2i", 0.0858, 0.4803, 0.3148], ["Na", "2i", 0.2045, 0.9998, 0.5923], ["Na", "2i", 0.2728, 0.493, 0.8967], ["Ge", "2i", 0.382, 0.1577, 0.1671], ["Ge", "2i", 0.4258, 0.8428, 0.2299], ["Se", "2i", 0.057, 0.245, 0.1539], ["Se", "2i", 0.1623, 0.7485, 0.43], ["Se", "2i", 0.2558, 0.2463, 0.7451], ["Se", "2i", 0.3555, 0.742, 0.0521], ["Se", "2i", 0.4609, 0.2541, 0.33]], "relaxed_in": "r²SCAN+rVV10", "starting_structure": "a calculated one from the Materials Project", "slab": {"atoms": 66, "thickness_A": 19.9, "surface_cell": {"a": 8.03, "b": 10.61, "gamma": 73.5}}}, "values": {"mean_surface_energy_J_per_m2": null, "ionisation_energy_eV": null, "electron_affinity_eV": null}, "ground_state": {"method": "r²SCAN+rVV10", "program": "dft", "energy_above_hull_meV_per_atom": 0, "magnetic_order": "none"}, "notes_on_the_results": {"notes": ["As cut, the slab has an electric field inside, from a polar cut or from charge that passes between its sides, and it wasn't relaxed. Another termination of this face needn't have one. Such a field tilts a slab's levels, and makes its energy depend on its thickness. So its figures are unreliable, and none is given as a value."], "on_the_method": {"known_error": "None applies, since it gives no value."}}, "run_times": {"this_property": ["The learned potential PET-OMat, first guess at the structure, which DFT may not use (22 atoms): 8 s on 4 vCPUs (AMD EPYC).", "The learned potential PET-OMat, screening and relaxations of candidate slabs, 4 runs: from 88 s (at most 128 atoms, 1 face) to 12 min (at most 128 atoms, 18 faces) on 16 vCPUs, summing to 19 min.", "r²SCAN+rVV10 single point, 19 runs: from 6 s (22 atoms, 24 k-points) to 3.6 min (66 atoms, 42 k-points, cell with vacuum) on 16 vCPUs, summing to 28 min.", "r²SCAN+rVV10 relaxation in a fixed cell, 8 runs (cell with vacuum): from 70 s (132 atoms, 2 k-points, 6 steps) to 6.8 min (132 atoms, 4 k-points, 7 steps) on 16 vCPUs, summing to 25 min.", "r²SCAN+rVV10 single point with band energies, 6 runs: from 13 s (22 atoms, 24 k-points, bands at 1 k-point) to 12 min (132 atoms, 6 k-points, bands at 14 k-points, cell with vacuum) on 16 vCPUs, summing to 28 min.", "HSE06 single point with band energies (22 atoms, 24 k-points, bands at 6 k-points): 38 s on 32 vCPUs (Intel Xeon).", "HSE06 single point, 3 runs (88 atoms, cell with vacuum): from 1.9 min (1 k-point) to 9.1 min (2 k-points) on 16 vCPUs, summing to 14 min.", "Together these used 31 vCPU-hours.", "These runs were for 5 cuts of its faces together."]}}